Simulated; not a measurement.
{"formula": "YRu2As2", "space_group": "I4/mmm", "property": "optical response and colour of a metal", "method": {"name": "r²SCAN", "program": "dft", "known_error": "In our tests on 21 metals, its reflectance near 633 nm missed the measured one by 4 percentage points in the median, but by 19 to 28 in copper, TiN and AuAl₂, and in an earlier test by 38 in VN."}, "notes": ["The spectrum is that of independent particles, without local fields or spin–orbit coupling. The free electrons' damping isn't calculated, but taken as 0.1 eV. The transitions between bands are smeared by 0.1 eV, and their lifetimes, which would smooth peaks and dips, are left out.", "A reflectance is a flat surface's at normal incidence, and the colour is that of its mirror reflection in daylight. They and ε are means over polarisations. The film is free-standing and has that mean ε, and the sunlight is AM1.5G. The sphere is far smaller than the wavelength, and a value for a range is a mean over photon energy. The dip is the lowest clear local minimum from 390 to 750 nm, and its place is only rough.", "The lowest plasmon is taken as the first energy at which ε₁ rises through zero with an ε₂ under 2, or under 5 if that zero is sharp. The strongest peak of energy loss can lie far higher. Over 8 eV ε₁ often grazes zero, so the plasmon can be many eV wide, and another zero could have counted. Its energy hasn't been tested against measurement."], "values": {"unscreened_plasma_energy_of_free_electrons_eV": 4.07, "least_unscreened_plasma_energy_over_polarisations_eV": 3.27, "polarisation_of_plasmon_and_onset": "along c", "lowest_plasmon_eV": 19.17, "interband_onset_eV": null, "reflectance_percent": {"450 nm": 44, "550 nm": 41, "633 nm": 49, "650 nm": 49}, "permittivity_at_633_nm": {"ε1": 6.8, "ε2": 16}, "dip_in_reflectance": {"wavelength_nm": 530, "reflectance_percent": 41}, "interband_ε2": {"0.5 eV": 25, "0.75 eV": 28, "1 eV": 23, "1.25 eV": 18, "1.5 eV": 14, "2 eV": 16, "3 eV": 11, "5 eV": 9.0}, "colour_CIELAB": {"L*": 72, "a*": 5, "b*": -1, "C*": 5}, "sunlight_absorbed_by_an_opaque_piece_percent": 49, "daylight_through_a_10_nm_film_percent": 28, "width_of_hyperbolic_range_eV": 0.0, "absorption_of_a_small_sphere_in_water_um2_per_um3": {"400 to 700 nm": 15, "700 to 1350 nm": 5.9}, "mean_interband_ε2_from_800_to_2500_nm": 22}, "structure": {"cell": {"a": 4.161, "c": 10.081}, "sites": [["Y", "2a", 0, 0, 0], ["Ru", "4d", 0, 0.5, 0.25], ["As", "4e", 0, 0, 0.372]], "relaxed_in": "r²SCAN", "starting_structure": "a calculated one from the Open Quantum Materials Database"}, "ground_state": {"method": "r²SCAN", "program": "dft", "energy_above_hull_meV_per_atom": 75, "magnetic_order": "none"}, "notes_on_the_results": {"notes": ["The free electrons' plasma energy is 4.07 eV (3.3 across c and 5.3 along c). The plasmon is given for light polarised along c, where the crystal conducts best. That polarisation's ε₁ first rises through zero at 2.14 eV, but with an ε₂ of 5.2 that is too damped to count as a plasmon. The lowest zero that is sharp, or has little loss, is the plasmon at 19.17 eV.", "Up to 8 eV, the mean ε₂ of the transitions between bands has local peaks of 13 at 4.1 eV and 11 at 6.5 eV. For light polarised along c, the ε₂ of the transitions between bands is already over 1 at 0.3 eV, the lowest energy that is looked at, so no onset is given. A clear window, in which it stays under 1 just above the plasmon, is looked for only where the plasmon lies under 5 eV.", "At 633 nm, by axis, ε is 12 + 21i across c and −2.9 + 6.7i along c.", "Between 0.5 and 5 eV, a small sphere of it in water absorbs with its most prominent peak at 2.08 eV, where its cross-section for each volume is 16 μm² per μm³ and ε is −1.1 + 5.6i for the polarisation that absorbs most. By 5 eV that cross-section has risen further, to 54. The sphere's plasmon needs ε₁ near −3.5 and a small ε₂.", "From 0.62 eV to 2.14 eV, ε₁ is negative for one polarisation and positive for another, and that is the widest of several such stretches. But to count as hyperbolic it has to be larger in size than ε₂ in both, and no such range is 0.05 eV wide. Within that stretch it comes nearest at 1.48 eV, where ε is 13 + 17i across c and −10 + 9.8i along c."]}, "run_times": {"this_property": ["r²SCAN single point with independent-particle optics (5 atoms, 864 k-points, 79 bands, k·p interpolation between the k-points): 70 s on 4 vCPUs (Intel Xeon)."]}}